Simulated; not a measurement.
{"formula": "NaSrFeF6", "space_group": "P2_12_12_1", "property": "Bader charges", "method": {"name": "r²SCAN+U (U = 2.5 eV on Fe), with Bader's analysis of the density", "program": "our DFT code", "known_error": "In our tests on over 100 crystals, our DFT code's and VASP's mean charges of an element differed by 0.01 e in the median, and by about 0.3 e at most, in perchlorates, where our DFT code's match a calculation with all the electrons."}, "notes": ["A Bader charge is not an oxidation state: in a salt it's usually smaller, and in an alloy it also counts how the atoms share the space.", "Our own script averages the atoms' charges, and gives any maximum of the density on a bond between two like atoms of a non-metal or metalloid to those atoms.", "The remaining notes are on the crystal's structure and ground state.", "In our tests on five chlorides and bromides, the gap in r²SCAN with a U was up to 1.5 eV too narrow. We have tested no fluoride, whose gap may be several eV too narrow.", "r²SCAN+U can choose the wrong magnetic order, or give one to a crystal that really has none."], "caution": "The crystal's structure or ground state is in some doubt; see the notes after the results.", "values": {"mean_charges_e": {"Na": 0.91, "Sr": 1.75, "Fe": 2.13, "F": -0.8}, "mean_basin_volumes_Å3": {"Na": 8.2, "Sr": 17.2, "Fe": 7.2, "F": 16.0}}, "structure": {"cell": {"a": 5.409, "b": 9.281, "c": 10.318}, "sites": [["Na", "4a", 0.0429, 0.1475, 0.0865], ["Sr", "4a", 0.005, 0.6863, 0.8206], ["Fe", "4a", 0.0424, 0.5016, 0.1249], ["F", "4a", 0.1415, 0.995, 0.5349], ["F", "4a", 0.1474, 0.8378, 0.3146], ["F", "4a", 0.2055, 0.1218, 0.2946], ["F", "4a", 0.2055, 0.6449, 0.5865], ["F", "4a", 0.2226, 0.6602, 0.0433], ["F", "4a", 0.2319, 0.5283, 0.2833]], "relaxed_in": "r²SCAN+U (U = 2.5 eV on Fe)", "starting_structure": "a measured one from the Crystallography Open Database"}, "ground_state": {"method": "r²SCAN+U", "program": "our DFT code", "energy_above_hull_meV_per_atom": 1, "magnetic_order": "ferromagnetic", "kind_of_order_is_decided_in_this_method": false}, "notes_on_the_results": {"notes": ["The remaining notes are on the crystal's structure and ground state.", "The magnetic order is undecided, since the lowest states are too close to rank with confidence.", "The gap depends on the order: in r²SCAN+U and on the same k-points, another state, with opposed spins and no net moment, has a gap that is 0.06 eV wider."]}, "run_times": {"this_property": ["Our DFT code, r²SCAN+U single point with Bader charges (36 atoms, 72 k-points, spin-polarised): 97 s on 16 vCPUs (AMD EPYC)."]}}